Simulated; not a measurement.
{"material": "amorphous Si₅₆Al₄₄ oxynitride with 47% N", "family": "silicate glasses and oxynitrides", "design": {"base": "Si", "second": "Al", "second_percent": 44, "third": null, "third_percent": 0, "fourth": null, "fourth_percent": 0, "nitrogen": 47}, "nominal_atomic_percent": {"Al": 18.02, "N": 27.75, "O": 31.29, "Si": 22.94}, "method": "One cell of this glass, which learned potentials quenched from the melt and DFT then relaxed. One cell's values scatter about the glass's. Springs kept the hot anions from pairing. So fast a quench leaves more disorder than a real glass has, and the composition may really crystallise or unmix. VASP then calculated the cells in r²SCAN+rVV10 at one k-point, without spin. A cell counts as relaxed if no force is over 0.15 eV/Å. A learned potential proposes how the ions follow a strain or a field, and directions in which it slides are pinned. That can leave one cell's modulus a fifth too high. The moduli are Voigt's averages, an upper bound. Neighbours are counted within 1.32 times the cation's usual distance to its three nearest anions, and their means are over the cations. The mean bond length averages each kind of bond's median. The formation energy is from the elements' crystals and molecules, whose runs had their own cutoff and k-meshes, with no correction. The electrons' responses are plain r²SCAN's. The spectrum is of independent electrons on a finer mesh, with the empty bands raised by HSE06's shift. Tauc's line is fitted where α is 30,000 to 200,000 per cm, and no gap is given where it ends well below the cells' lowest transitions. The index is at 633 nm, from ε∞ in a finite field, with that spectrum's dispersion.", "check_against_measurements": {"summary": "Against measurements on dense films and bulk glasses of oxides and oxynitrides, this method's mean error, and its root-mean-square error in a change, were: density 1% low and 5% (45 cases); Young's modulus 18% low and 21% (29 cases); index 1% high and 3% (34 cases); dielectric constant κ 3% low and 37% (76 cases); Tauc gap 13% low and 23% (31 cases, and 1 with no value). Over amorphous materials of all sorts, they were 1% high and 2% for 50 bond lengths, and 1% high and 13% for 53 coordination numbers. No formation energy or thermal conductivity was compared.", "properties": {"density": {"bar": "met", "least_change_taken_as_resolved": "12%"}, "Young's modulus": {"bar": "missed, with an error in a change of 21% (23% among films), against a bar of 11% and 64% for predicting no change", "least_change_taken_as_resolved": "26%"}, "refractive index": {"bar": "missed, with an error in a change of 4.1% among films, against a bar of 3.5% and 19% for predicting no change", "least_change_taken_as_resolved": "7%"}, "dielectric constant κ": {"bar": "missed, with an error in a change of 37% (45% among films), against a bar of 15% and 90% for predicting no change", "least_change_taken_as_resolved": "57%"}, "Tauc gap": {"bar": "missed, with an error in a change of 23%, against a bar of 9% and 39% for predicting no change", "least_change_taken_as_resolved": "26%"}, "mean bond length": {"bar": "missed, with an error in a change of 2.7% among films, against a bar of 2% and 22% for predicting no change", "least_change_taken_as_resolved": "4%"}, "mean coordination number": {"bar": "missed, with an error in a change of 13% (15% among films), against a bar of 10% and 69% for predicting no change", "least_change_taken_as_resolved": "17%"}}}, "atoms_in_the_cell": {"Al": 18, "N": 28, "O": 31, "Si": 23}, "density_g_per_cm3": 2.893, "youngs_modulus_gpa": 163.792, "mean_coordination": 4.122, "mean_bond_length_angstrom": 1.759, "formation_energy_ev_per_atom": -2.079, "static_dielectric_constant": 7.606, "refractive_index": 1.801, "tauc_gap_ev": 5.183, "bulk_modulus_gpa": 114.019, "shear_modulus_gpa": 64.967, "electronic_dielectric_constant": 3.176, "hse06_gap_between_levels_at_gamma_ev": 4.398, "failures": [], "structure_from_the_learned_potential": {"cubic_cell_side_angstrom": 10.519, "positions_angstrom": {"Al": [[1.595, 5.229, 0.304], [7.842, 10.11, 4.14], [2.383, 9.07, 4.929], [2.717, 0.28, 8.788], [4.26, 6.337, 5.254], [7.72, 5.59, 5.433], [9.397, 0.605, 2.051], [6.2, 1.377, 2.74], [10.327, 9.744, 8.141], [1.257, 9.359, 2.208], [3.873, 4.744, 1.808], [9.709, 6.15, 7.675], [0.056, 3.705, 9.175], [3.723, 1.412, 6.111], [2.927, 3.907, 4.721], [5.963, 6.749, 0.668], [6.634, 7.777, 3.622], [8.838, 5.823, 0.226]], "N": [[3.404, 4.8, 6.383], [0.376, 0.092, 1.198], [2.166, 10.179, 3.565], [8.249, 4.13, 0.57], [5.675, 5.147, 1.526], [1.812, 4.305, 8.889], [8.47, 9.635, 8.448], [9.292, 5.732, 4.381], [8.032, 6.385, 7.048], [7.436, 6.801, 9.79], [6.11, 6.234, 4.479], [9.313, 2.446, 2.459], [6.184, 8.024, 1.93], [4.188, 4.563, 3.635], [0.141, 2.637, 0.128], [4.414, 7.348, 10.322], [9.618, 0.39, 4.006], [2.515, 1.555, 10.084], [1.47, 9.476, 8.806], [9.863, 3.008, 5.243], [7.488, 0.038, 2.256], [7.252, 1.61, 4.35], [5.154, 2.607, 6.307], [10.371, 0.633, 6.856], [0.487, 5.275, 6.603], [0.535, 7.598, 2.973], [2.68, 6.175, 1.813], [7.855, 1.572, 6.909]], "O": [[2.332, 6.85, 7.767], [8.378, 8.198, 3.728], [6.351, 9.331, 10.174], [0.75, 9.02, 5.63], [9.91, 5.42, 9.334], [5.714, 5.219, 7.773], [4.139, 9.768, 8.806], [2.812, 7.213, 4.418], [2.76, 1.42, 7.477], [4.532, 1.074, 3.116], [6.172, 9.252, 4.522], [3.834, 10.141, 5.679], [7.289, 3.967, 5.798], [0.164, 4.896, 1.298], [8.521, 8.905, 0.511], [8.745, 6.594, 1.791], [1.424, 4.929, 4.099], [4.322, 3.37, 8.774], [1.675, 6.998, 10.192], [3.017, 4.029, 0.481], [5.926, 7.855, 8.184], [2.798, 2.143, 4.697], [6.141, 2.425, 1.339], [9.659, 3.176, 7.906], [7.071, 4.011, 3.15], [8.512, 9.636, 5.822], [4.598, 7.824, 6.078], [6.149, 10.084, 6.913], [2.103, 2.001, 2.163], [2.644, 8.907, 1.237], [10.377, 7.723, 8.199]], "Si": [[7.738, 10.402, 7.118], [7.093, 9.25, 1.295], [9.439, 7.001, 3.187], [1.996, 5.267, 7.405], [9.715, 3.501, 1.228], [4.756, 3.953, 7.321], [7.825, 8.598, 9.59], [2.986, 7.49, 0.69], [1.426, 7.83, 8.715], [5.804, 4.994, 3.353], [9.513, 2.112, 6.779], [6.776, 6.428, 8.138], [6.796, 2.447, 5.838], [10.435, 4.699, 5.093], [1.273, 1.491, 0.757], [5.006, 8.59, 9.329], [9.015, 2.09, 4.05], [5.221, 9.269, 5.875], [2.942, 3.104, 9.571], [2.919, 1.12, 3.27], [10.169, 10.195, 5.467], [1.782, 6.497, 3.279], [6.899, 3.82, 1.475]]}}, "structure_relaxed_by_dft": {"cubic_cell_side_angstrom": 10.505, "positions_angstrom": {"Al": [[1.592, 5.223, 0.311], [7.827, 10.098, 4.141], [2.381, 9.048, 4.94], [2.716, 0.286, 8.777], [4.258, 6.321, 5.229], [7.718, 5.582, 5.422], [9.384, 0.597, 2.049], [6.188, 1.371, 2.737], [10.318, 9.722, 8.131], [1.261, 9.347, 2.204], [3.862, 4.73, 1.812], [9.703, 6.152, 7.659], [0.069, 3.71, 9.158], [3.71, 1.404, 6.116], [2.921, 3.9, 4.717], [5.953, 6.744, 0.66], [6.617, 7.772, 3.615], [8.837, 5.81, 0.229]], "N": [[3.404, 4.79, 6.377], [0.372, 0.09, 1.193], [2.159, 10.158, 3.575], [8.237, 4.115, 0.55], [5.663, 5.136, 1.517], [1.825, 4.309, 8.88], [8.465, 9.624, 8.442], [9.286, 5.728, 4.374], [8.026, 6.378, 7.035], [7.423, 6.79, 9.78], [6.114, 6.223, 4.47], [9.302, 2.433, 2.449], [6.147, 8.02, 1.927], [4.188, 4.574, 3.639], [0.163, 2.647, 0.125], [4.405, 7.328, 10.287], [9.604, 0.389, 4.0], [2.535, 1.546, 10.091], [1.474, 9.471, 8.8], [9.854, 3.008, 5.234], [7.476, 0.043, 2.248], [7.237, 1.607, 4.341], [5.146, 2.589, 6.306], [10.363, 0.625, 6.846], [0.498, 5.281, 6.587], [0.529, 7.595, 2.957], [2.677, 6.167, 1.813], [7.853, 1.575, 6.897]], "O": [[2.332, 6.848, 7.765], [8.359, 8.197, 3.716], [6.336, 9.315, 10.156], [0.741, 8.982, 5.626], [9.896, 5.418, 9.314], [5.707, 5.21, 7.772], [4.142, 9.765, 8.77], [2.804, 7.206, 4.413], [2.735, 1.438, 7.477], [4.524, 1.072, 3.131], [6.161, 9.244, 4.519], [3.82, 10.125, 5.688], [7.266, 3.966, 5.777], [0.147, 4.899, 1.296], [8.503, 8.884, 0.516], [8.715, 6.575, 1.793], [1.426, 4.926, 4.087], [4.328, 3.368, 8.777], [1.666, 6.987, 10.182], [3.01, 4.022, 0.489], [5.93, 7.848, 8.164], [2.788, 2.139, 4.702], [6.126, 2.41, 1.331], [9.655, 3.168, 7.9], [7.078, 4.002, 3.126], [8.496, 9.628, 5.818], [4.587, 7.805, 6.067], [6.138, 10.082, 6.905], [2.096, 2.0, 2.174], [2.653, 8.898, 1.237], [10.36, 7.72, 8.195]], "Si": [[7.729, 10.395, 7.12], [7.071, 9.239, 1.297], [9.424, 6.997, 3.181], [2.004, 5.266, 7.397], [9.698, 3.49, 1.223], [4.753, 3.939, 7.317], [7.813, 8.58, 9.571], [2.988, 7.479, 0.688], [1.425, 7.829, 8.711], [5.81, 4.981, 3.343], [9.511, 2.107, 6.767], [6.774, 6.415, 8.125], [6.788, 2.44, 5.832], [10.427, 4.695, 5.085], [1.278, 1.487, 0.76], [4.995, 8.581, 9.303], [8.998, 2.092, 4.042], [5.211, 9.256, 5.876], [2.945, 3.096, 9.568], [2.908, 1.113, 3.282], [10.16, 10.177, 5.456], [1.773, 6.498, 3.272], [6.883, 3.806, 1.446]]}}, "run_times": ["melt and quench on the learned potential PET-MAD-S 1.6 (with VASP's single points, to correct its pressure), 6 runs (100 to 105 atoms): 6,186 to 6,363 s each on 4 vCPUs (AMD EPYC).", "r²SCAN+rVV10 relaxation in VASP, 6 runs (100 to 105 atoms): 227 to 292 s each on 16 vCPUs (AMD EPYC, Intel Xeon).", "r²SCAN response to a field in VASP, 4 runs (100 to 105 atoms): 391 to 761 s each on 16 vCPUs (AMD EPYC, Intel Xeon).", "r²SCAN+rVV10 force constants in VASP, 4 runs (100 to 105 atoms): 322 to 791 s each on 16 vCPUs (AMD EPYC).", "r²SCAN+rVV10 elastic constants in VASP, 6 runs (100 to 105 atoms): 452 to 882 s each on 16 vCPUs (AMD EPYC, Intel Xeon).", "HSE06 levels in VASP, 4 runs (100 to 105 atoms): 103 to 119 s each on 16 vCPUs (AMD EPYC, Intel Xeon).", "r²SCAN optical spectrum in VASP, 4 runs (100 to 105 atoms): 407 to 554 s each on 16 vCPUs (AMD EPYC, Intel Xeon)."]}